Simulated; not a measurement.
{"formula": "BaAg(SeO3)2", "space_group": "C2/c", "property": "effective masses", "method": {"name": "r²SCAN without spin–orbit coupling or phonons, as the bare bands' conductivity masses, averaged over each edge's carriers at 300 K", "program": "The DFT code and BoltzTraP2 26.3.1"}, "notes": ["A carrier's mass is the harmonic mean over directions.", "The distance to the next band is the least at one k-point, among the states within 0.1 eV of the edge.", "The masses are averaged over magnetic domains.", "The moments are held in their order, which a real crystal may have lost at 300 K. Another order, even of nearly the same energy, can halve or double a heavy mass.", "Values are capped at 50 mₑ. A heavier mass is only rough, and the interpolation's noise can make it far too light.", "The remaining notes are on the crystal's structure and ground state.", "r²SCAN can choose the wrong magnetic order, or give one to a crystal that really has none."], "caution": "Some of these results are doubtful; see the notes after them.", "structure": {"cell": {"a": 8.033, "b": 5.424, "c": 16.262, "beta": 90.53}, "sites": [["Ag", "4a", 0, 0, 0], ["Ba", "4e", 0, 0.03, 0.25], ["Se", "8f", 0.1253, 0.4959, 0.0993], ["O", "8f", 0.0113, 0.2366, 0.6041], ["O", "8f", 0.034, 0.2834, 0.4097], ["O", "8f", 0.1773, 0.4618, 0.1986]], "relaxed_in": "r²SCAN", "starting_structure": "a calculated one from the Open Quantum Materials Database"}, "values": {"electron_mass_mₑ": 5.5, "electron_masses_by_direction_mₑ": {"along b": 2.0, "at 22° from the normal to the bc plane": 30, "at 5° from [10−1]": "over 50"}, "electron_density_of_states_mass_mₑ": 8.1, "effective_density_of_conduction_states_at_300_K_per_cm3": 5.8e+20, "distance_to_the_next_conduction_band_of_its_spin_eV": 0.0, "hole_mass_mₑ": 15, "hole_masses_by_direction_mₑ": {"along b": 6.8, "at 21° from the normal to the bc plane": 24, "at 6° from [10−1]": "over 50"}, "hole_density_of_states_mass_mₑ": 11, "effective_density_of_valence_states_at_300_K_per_cm3": 9e+20, "distance_to_the_next_valence_band_of_its_spin_eV": 0.0}, "ground_state": {"method": "r²SCAN", "program": "dft", "energy_above_hull_meV_per_atom": 61, "magnetic_order": "antiferromagnetic"}, "notes_on_the_results": {"notes": ["Electrons: 1.98 mₑ along b, 30.0 at 22° from the normal to the bc plane and 110 at 5° from [10−1], with a harmonic mean of 5.49. Their density-of-states mass, with all bands and valleys, is 8.12 mₑ. At the edge's own wavevector, the next band of its spin lies 0.02 eV higher. Among the states within 0.1 eV of the edge, that vertical distance falls to zero.", "Holes: 6.85 mₑ along b, 24.3 at 21° from the normal to the bc plane and 100 at 6° from [10−1], with a harmonic mean of 15.2. Their density-of-states mass, with all bands and valleys, is 10.9 mₑ. At the edge's own wavevector, the next band of its spin lies 0.02 eV lower. Among the states within 0.1 eV of the edge, that vertical distance falls to zero.", "The gap of these bands, 0.88 eV, is well under HSE06's, 2.23, so their edges may be other states than the real ones, or have other shapes.", "The magnetic cell is twice as large as the crystal's primitive cell. That folds the bands, so the next band can be the same one, brought from another wavevector.", "The remaining notes are on the crystal's structure and ground state.", "Without a U, the gap in r²SCAN of a compound with moments on an open d shell can be several times too narrow."], "on_the_method": {"known_error": "We have no test on magnets or on bands as narrow as its electrons' and holes', whose masses depend strongly on the functional, and whose real carriers often hop as small polarons."}}, "run_times": {"this_property": ["r²SCAN single point with band energies, 5 runs (40 atoms, 60 k-points, spin-polarised): from 73 s (bands at 42 k-points) to 6.7 min (bands at 320 k-points) on 16 vCPUs (AMD EPYC), summing to 22 min.", "BoltzTraP2, band interpolation and Boltzmann transport (40 atoms, 8 bands, 352 irreducible k-points): 3 s on 4 vCPUs (AMD EPYC).", "Together these used 5.8 vCPU-hours."]}}